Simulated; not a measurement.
{"series": "Ru(CH3CH(CH2)CH3)Cl3* (CH3CH(CH2)CH3 is isobutyl, C4H9), on the clean faces of conductors", "what_changes": "the face", "about": "These values are gathered from the members' own records, and the series may have further members that aren't given here. A pair of members is compared in the methods that have both. The methods disagree on it if two put it in opposite orders, each by more than any stated margin, and it's otherwise too close to tell if one is within that margin. Signs are counted likewise. A percentage is null where the mean size is within the margin. Agreement between methods doesn't show that they're right.", "quantities": [{"quantity": "the energy of Ru(solid) + 4 CH4(g) + 3 HCl(g) → Ru(CH3CH(CH2)CH3)Cl3* + 5 H2(g), in eV", "methods_and_checks": ["Plane-wave PAW DFT. rev-vdW-DF2 made the structures and vibrations, from starts that learned potentials proposed, and r²SCAN+rVV10, optB88-vdW and RPBE are single points on those structures. optB88-vdW is close kin to rev-vdW-DF2, so their agreement shows little, and RPBE has no dispersion, so it binds large fragments too weakly. A star marks what is adsorbed. Each fragment is alone in its cell on a clean face, where a film that grows is crowded and rough. Energies are electronic, with no zero-point energy unless they say so. Against 9 binding energies of H, O and small molecules on Ru, Rh and Ir, derived from measurements, the mean absolute error was 0.33 eV (29% of the mean size) in rev-vdW-DF2, 0.49 (43%) in r²SCAN+rVV10, 0.33 (29%) in optB88-vdW and 0.29 (25%) in RPBE. In rev-vdW-DF2, all of them were too strong. RPBE's error is mostly that of NH₃ and two alkanes, which it binds too weakly or not at all. In rev-vdW-DF2, 7 differences between them of over 0.2 eV (0.61 on average) were 25% off, and 100% had the right sign. So rev-vdW-DF2 missed our pass mark (0.2 eV and 25%, with differences under 50% off and 85% right in sign). Trends between faces are barely tested. No measured case had a halogen, a precursor or a large ligand, or was on Mo or a compound. In all 26 whole reactions that were checked against tabulated enthalpies (of metal halides, carbonyls and RuO₄), all four methods put the way from the gaseous precursor to the film too far uphill, by a mean 1.6 to 1.9 eV a molecule (47% to 57% of the mean size). Their spread doesn't show this error, and how it's shared among the steps is unknown."], "members": [{"member": "RuAl(100)", "rev-vdW-DF2": -1.7, "r²SCAN+rVV10": -1.69, "optB88-vdW": -2.05, "RPBE": 0.36}, {"member": "RuAl(110)", "rev-vdW-DF2": -0.84, "r²SCAN+rVV10": -1.04, "optB88-vdW": -1.03, "RPBE": 1.91}], "agreement": {"margin": 0.05, "all methods but RPBE": {"on_each_member's_sign": {"agree": 2, "disagree": 0}, "on_each_pair's_order": {"agree": 1, "disagree": 0}}, "all methods": {"on_each_member's_sign": {"agree": 0, "disagree": 2}, "on_each_pair's_order": {"agree": 1, "disagree": 0}}, "r²SCAN+rVV10 against rev-vdW-DF2": {"on_each_member's_sign": {"agree": 2, "disagree": 0}, "on_each_pair's_order": {"agree": 1, "disagree": 0}, "mean_difference": -0.095, "mean_absolute_difference_as_percent_of_the_mean_size": 8.3, "mean_absolute_difference_in_changes_between_members_as_percent_of_their_mean_size": 24.4}, "optB88-vdW against rev-vdW-DF2": {"on_each_member's_sign": {"agree": 2, "disagree": 0}, "on_each_pair's_order": {"agree": 1, "disagree": 0}, "mean_difference": -0.27, "mean_absolute_difference_as_percent_of_the_mean_size": 21.3, "mean_absolute_difference_in_changes_between_members_as_percent_of_their_mean_size": 18.6}, "RPBE against rev-vdW-DF2": {"on_each_member's_sign": {"agree": 0, "disagree": 2}, "on_each_pair's_order": {"agree": 1, "disagree": 0}, "mean_difference": 2.41, "mean_absolute_difference_as_percent_of_the_mean_size": 189.4, "mean_absolute_difference_in_changes_between_members_as_percent_of_their_mean_size": 80.2}}}]}